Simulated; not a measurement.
{"material": "In₀.₃₁₂₅Al₀.₆₈₇₅N/In₀.₃₇₅Ga₀.₆₂₅N on In₀.₃₇₅Ga₀.₆₂₅N(0001)", "family": "junctions of wurtzite nitrides and oxides", "design": {"substrate": "In0.375Ga0.625N", "face": "0001", "first": "In0.3125Al0.6875N", "second": "In0.375Ga0.625N"}, "junction": "In₀.₃₁₂₅Al₀.₆₈₇₅N/In₀.₃₇₅Ga₀.₆₂₅N on In₀.₃₇₅Ga₀.₆₂₅N(0001)", "substrate": "In0.375Ga0.625N", "face": "0001", "method": "VASP 6.6.1, with our DFT code for larger cells. Each layer is strained to the substrate's lattice and relaxed in r²SCAN+rVV10. Its band edges are HSE06's, plus the shift that spin–orbit coupling gives the valence edge in r²SCAN. A superlattice of the two, relaxed in r²SCAN, lines them up. An alloy's conduction edge is the centre of its lowest unfolded valley. For both layers, our DFT code then relaxed the small cell and several random ones of 256 atoms in r²SCAN+rVV10, under the same strain, and calculated their levels in HSE06. The random cells' mean edges take the place of the small cell's. They are lined up with that cell by the mean potential at their atoms. The two programs' energies are matched at the small cell's highest filled and lowest empty levels, and our DFT code's unfolded weights are scaled to match VASP's in the small cell. The superlattice, the spin–orbit shift and the structures that are shown are the small cell's.", "check_against_measurements": {"summary": "Against ten measured wurtzite junctions, all with GaN or ZnO as one side, changes in the barrier for holes were worse than predicting none. That comes from ScAlN on GaN, which missed a second-hand value (Jin et al., 2020, as quoted by Lonergan et al., 2026) by 0.79 eV. Our DFT code gives the same barrier within 0.01, and the cause is unchecked. Scandium was left out of these rules after that was seen. The other nine missed by 0.07 on average, where their measured barriers average only 0.11 and none is over 0.25, so they miss the bar too. Of four barriers for electrons, two came out at about half the measured value, and one at over twice it. Larger barriers are unchecked, and the gaps weren't scored.", "properties": {"barrier for electrons": {"bar": "missed, with only four measured junctions against the six needed, which were 0.18 eV off on barriers that average 0.33", "least_change_taken_as_resolved": "0.35 eV"}, "barrier for holes": {"bar": "missed, with an error in a change of 0.25 eV, or 0.09 without one junction with scandium, where predicting no change has 0.17 and the bar is half of that", "least_change_taken_as_resolved": "0.35 eV"}}, "failed": {"barrier for holes, counting one junction with scandium, which was then left out of the family": "an error in a change of 0.25 eV, against a bar of 0.09 and 0.17 for predicting no change"}}, "limits": "The atoms are at rest and the interfaces abrupt. Each layer is taken as coherent and uniform, whether or not it could be grown so. This method's gaps are mostly too small, by up to about 0.3 eV in cubic III–V compounds, 0.5 in cubic II–VI ones and 0.9 in ZnO, so it can close a narrow gap that is really open. On this polar face the layers' polarisation gives them fields. The barriers are the steps at the interfaces, without those. In both layers, the small cell lines indium up in a chain, which tends to lift and split its top valence levels. That is why the edges are from larger cells. The splitting and the structures that are shown, the superlattice's too, have the chain, and aren't the random alloy's. The random cells' standard errors are only from the scatter between them, and their edges aren't known to have converged with their size. In the first layer, the highest level of some random cells is a tail state with little of Γ's weight, and their band itself lies lower. The line-up is the mean over two cuts of the alloy's cell, of which the first is shown. The check against measurements was made without the larger cells, so it doesn't test that step.", "definition": "A barrier is the step in energy that a carrier meets in passing from the first layer into the second, as the mean of the superlattice's two interfaces. For electrons it is the second layer's conduction edge less the first's, and for holes the first layer's valence edge less the second's.", "barriers_eV": {"HSE06": {"electrons": -0.675, "holes": -0.353}, "HSE06 with spin–orbit coupling": {"electrons": -0.675, "holes": -0.355}}, "alignment_as_calculated": "of type I, with both carriers in the second layer", "fields_along_0001_in_the_superlattices_layers_MV_per_cm": [3.3, -3.6], "first_layer": {"material": "In0.3125Al0.6875N", "cell": "one special quasirandom structure of 32 atoms, and 6 random cells of 256 for its edges", "unstrained_a_by_Vegards_law_A": 3.24, "mean_strain_in_plane_percent": 2.38, "strain_along_growth_axis_percent": -1.07, "mean_tensile_stress_in_plane_GPa": 9.1, "mean_bond_lengths_A": {"Al–N": 1.944, "In–N": 2.134}, "band_gap_eV": {"HSE06": 2.956, "HSE06 with spin–orbit coupling": 2.958}, "standard_errors_of_the_random_cells_mean_eV": {"valence_edge": 0.016, "conduction_edge": 0.015, "gap": 0.02}, "small_cells_HSE06_valleys_above_its_own_conduction_edge_eV": {"Γ": [0.0], "U": [2.21, 2.21, 2.23], "M": [2.86, 2.85, 2.91], "K": [3.09]}, "small_cells_r2SCAN_splitting_of_top_two_valence_bands_by_strain_and_its_low_symmetry_eV": 0.063, "small_cells_own_highest_level_above_the_valence_edge_eV": 0.043, "structure_before_relaxing": {"cell_A": [[6.634, 0.0, 0.0], [-3.317, 5.745, 0.0], [0.0, 0.0, 10.258]], "symbols": ["In", "N", "Al", "N", "In", "N", "Al", "N", "In", "N", "Al", "N", "Al", "N", "Al", "N", "Al", "N", "In", "N", "Al", "N", "Al", "N", "In", "N", "Al", "N", "Al", "N", "Al", "N"], "positions_A": [[-0.0, 1.915, 1.282], [-0.0, 1.915, 3.206], [1.658, 0.958, 3.847], [1.658, 0.958, 0.641], [-0.0, 1.915, 6.412], [-0.0, 1.915, 8.335], [1.658, 0.958, 8.976], [1.658, 0.958, 5.77], [-1.658, 4.788, 1.282], [-1.658, 4.788, 3.206], [-0.0, 3.83, 3.847], [-0.0, 3.83, 0.641], [-1.658, 4.788, 6.412], [-1.658, 4.788, 8.335], [-0.0, 3.83, 8.976], [-0.0, 3.83, 5.77], [3.317, 1.915, 1.282], [3.317, 1.915, 3.206], [4.976, 0.958, 3.847], [4.976, 0.958, 0.641], [3.317, 1.915, 6.412], [3.317, 1.915, 8.335], [4.976, 0.958, 8.976], [4.976, 0.958, 5.77], [1.658, 4.788, 1.282], [1.658, 4.788, 3.206], [3.317, 3.83, 3.847], [3.317, 3.83, 0.641], [1.658, 4.788, 6.412], [1.658, 4.788, 8.335], [3.317, 3.83, 8.976], [3.317, 3.83, 5.77]]}, "structure_after_relaxing": {"cell_A": [[6.634, 0.0, 0.0], [-3.317, 5.745, 0.0], [0.0, 0.0, 10.293]], "symbols": ["In", "N", "Al", "N", "In", "N", "Al", "N", "In", "N", "Al", "N", "Al", "N", "Al", "N", "Al", "N", "In", "N", "Al", "N", "Al", "N", "In", "N", "Al", "N", "Al", "N", "Al", "N"], "positions_A": [[0.016, 1.928, 1.211], [0.136, 2.002, 3.418], [1.699, 0.977, 3.889], [1.802, 1.017, 0.532], [0.035, 1.907, 6.411], [0.001, 1.898, 8.556], [1.686, 0.956, 8.945], [1.826, 0.889, 5.783], [-1.683, 4.784, 1.274], [-1.666, 4.782, 3.449], [0.019, 3.852, 3.951], [-0.024, 3.859, 0.447], [-1.638, 4.803, 6.399], [-1.671, 4.799, 8.327], [-0.013, 3.843, 8.898], [0.012, 3.984, 5.842], [3.292, 1.935, 1.196], [3.176, 2.013, 3.147], [4.926, 0.966, 3.852], [4.825, 1.035, 0.563], [3.315, 1.899, 6.459], [3.298, 1.914, 8.346], [4.935, 0.963, 8.939], [4.843, 0.879, 5.989], [1.675, 4.762, 1.21], [1.666, 4.625, 3.371], [3.298, 3.805, 3.931], [3.33, 3.67, 0.477], [1.652, 4.785, 6.462], [1.664, 4.779, 8.377], [3.32, 3.806, 8.882], [3.32, 3.81, 5.863]]}}, "second_layer": {"material": "In0.375Ga0.625N", "cell": "one special quasirandom structure of 32 atoms, and 6 random cells of 256 for its edges", "unstrained_a_by_Vegards_law_A": 3.317, "mean_strain_in_plane_percent": 0.0, "strain_along_growth_axis_percent": 0.22, "mean_tensile_stress_in_plane_GPa": 0.1, "mean_bond_lengths_A": {"Ga–N": 1.976, "In–N": 2.123}, "band_gap_eV": {"HSE06": 1.927, "HSE06 with spin–orbit coupling": 1.927}, "standard_errors_of_the_random_cells_mean_eV": {"valence_edge": 0.008, "conduction_edge": 0.003, "gap": 0.01}, "small_cells_HSE06_valleys_above_its_own_conduction_edge_eV": {"Γ": [0.0], "U": [2.84, 2.84, 2.82], "M": [3.78, 3.8, 3.83], "K": [4.07]}, "small_cells_r2SCAN_splitting_of_top_two_valence_bands_by_strain_and_its_low_symmetry_eV": 0.006, "small_cells_own_highest_level_above_the_valence_edge_eV": 0.036, "structure_before_relaxing": {"cell_A": [[6.634, 0.0, 0.0], [-3.317, 5.745, 0.0], [0.0, 0.0, 10.762]], "symbols": ["In", "N", "Ga", "N", "Ga", "N", "In", "N", "Ga", "N", "In", "N", "Ga", "N", "Ga", "N", "Ga", "N", "Ga", "N", "Ga", "N", "In", "N", "Ga", "N", "Ga", "N", "In", "N", "In", "N"], "positions_A": [[-0.0, 1.915, 1.345], [-0.0, 1.915, 3.363], [1.658, 0.958, 4.036], [1.658, 0.958, 0.673], [-0.0, 1.915, 6.726], [-0.0, 1.915, 8.744], [1.658, 0.958, 9.417], [1.658, 0.958, 6.054], [-1.658, 4.788, 1.345], [-1.658, 4.788, 3.363], [-0.0, 3.83, 4.036], [-0.0, 3.83, 0.673], [-1.658, 4.788, 6.726], [-1.658, 4.788, 8.744], [-0.0, 3.83, 9.417], [-0.0, 3.83, 6.054], [3.317, 1.915, 1.345], [3.317, 1.915, 3.363], [4.976, 0.958, 4.036], [4.976, 0.958, 0.673], [3.317, 1.915, 6.726], [3.317, 1.915, 8.744], [4.976, 0.958, 9.417], [4.976, 0.958, 6.054], [1.658, 4.788, 1.345], [1.658, 4.788, 3.363], [3.317, 3.83, 4.036], [3.317, 3.83, 0.673], [1.658, 4.788, 6.726], [1.658, 4.788, 8.744], [3.317, 3.83, 9.417], [3.317, 3.83, 6.054]]}, "structure_after_relaxing": {"cell_A": [[6.634, 0.0, 0.0], [-3.317, 5.745, 0.0], [0.0, 0.0, 10.786]], "symbols": ["In", "N", "Ga", "N", "Ga", "N", "In", "N", "Ga", "N", "In", "N", "Ga", "N", "Ga", "N", "Ga", "N", "Ga", "N", "Ga", "N", "In", "N", "Ga", "N", "Ga", "N", "In", "N", "In", "N"], "positions_A": [[0.009, 1.917, 1.373], [0.014, 1.797, 3.492], [1.651, 0.936, 4.086], [1.772, 0.91, 0.745], [-0.015, 1.926, 6.704], [-0.01, 2.029, 8.682], [1.68, 0.957, 9.377], [1.653, 0.94, 6.072], [-1.655, 4.809, 1.381], [-1.747, 4.858, 3.333], [-0.013, 3.841, 4.038], [-0.017, 3.944, 0.65], [-1.657, 4.76, 6.703], [-1.58, 4.72, 8.658], [-0.021, 3.842, 9.415], [-0.09, 3.777, 6.142], [3.306, 1.895, 1.468], [3.308, 1.903, 3.439], [4.986, 0.958, 4.046], [4.857, 0.916, 0.799], [3.333, 1.928, 6.605], [3.319, 1.938, 8.528], [4.943, 0.98, 9.443], [4.986, 1.053, 6.006], [1.643, 4.8, 1.384], [1.75, 4.844, 3.358], [3.337, 3.843, 3.991], [3.316, 3.813, 0.868], [1.682, 4.778, 6.715], [1.572, 4.723, 8.833], [3.337, 3.802, 9.496], [3.424, 3.788, 5.958]]}}, "superlattice_before_relaxing": {"cell_A": [[6.634, 0.0, 0.0], [-3.317, 5.745, 0.0], [0.0, 0.0, 31.618]], "symbols": ["In", "N", "Al", "N", "In", "N", "Al", "N", "In", "N", "Al", "N", "Al", "N", "Al", "N", "Al", "N", "In", "N", "Al", "N", "Al", "N", "In", "N", "Al", "N", "Al", "N", "Al", "N", "In", "N", "Al", "N", "In", "N", "Al", "N", "Al", "N", "In", "N", "In", "N", "Al", "N", "In", "N", "Ga", "N", "Ga", "N", "In", "N", "Ga", "N", "In", "N", "Ga", "N", "Ga", "N", "Ga", "N", "Ga", "N", "Ga", "N", "In", "N", "Ga", "N", "Ga", "N", "In", "N", "In", "N", "In", "N", "Ga", "N", "Ga", "N", "In", "N", "Ga", "N", "Ga", "N", "Ga", "N", "Ga", "N"], "positions_A": [[0.016, 1.928, 1.211], [0.136, 2.002, 3.418], [1.699, 0.977, 3.889], [1.802, 1.017, 0.532], [0.035, 1.907, 6.411], [0.001, 1.898, 8.556], [1.686, 0.956, 8.945], [1.826, 0.889, 5.783], [-1.683, 4.784, 1.274], [-1.666, 4.782, 3.449], [0.019, 3.852, 3.951], [-0.024, 3.859, 0.447], [-1.638, 4.803, 6.399], [-1.671, 4.799, 8.327], [-0.013, 3.843, 8.898], [0.012, 3.984, 5.842], [3.292, 1.935, 1.196], [3.176, 2.013, 3.147], [4.926, 0.966, 3.852], [4.825, 1.035, 0.563], [3.315, 1.899, 6.459], [3.298, 1.914, 8.346], [4.935, 0.963, 8.939], [4.843, 0.879, 5.989], [1.675, 4.762, 1.21], [1.666, 4.625, 3.371], [3.298, 3.805, 3.931], [3.33, 3.67, 0.477], [1.652, 4.785, 6.462], [1.664, 4.779, 8.377], [3.32, 3.806, 8.882], [3.32, 3.81, 5.863], [0.016, 1.928, 11.504], [0.136, 2.002, 13.711], [1.699, 0.977, 14.182], [1.802, 1.017, 10.825], [-1.683, 4.784, 11.566], [-1.666, 4.782, 13.742], [0.019, 3.852, 14.244], [-0.024, 3.859, 10.74], [3.292, 1.935, 11.488], [3.176, 2.013, 13.44], [4.926, 0.966, 14.145], [4.825, 1.035, 10.856], [1.675, 4.762, 11.503], [1.666, 4.625, 13.664], [3.298, 3.805, 14.224], [3.33, 3.67, 10.77], [0.009, 1.917, 16.813], [0.014, 1.797, 18.932], [1.651, 0.936, 19.525], [1.772, 0.91, 16.185], [-0.015, 1.926, 22.143], [-0.01, 2.029, 24.122], [1.68, 0.957, 24.817], [1.653, 0.94, 21.511], [-1.655, 4.809, 16.821], [-1.747, 4.858, 18.773], [-0.013, 3.841, 19.477], [-0.017, 3.944, 16.089], [-1.657, 4.76, 22.142], [-1.58, 4.72, 24.097], [-0.021, 3.842, 24.854], [-0.09, 3.777, 21.582], [3.306, 1.895, 16.907], [3.308, 1.903, 18.878], [4.986, 0.958, 19.486], [4.857, 0.916, 16.238], [3.333, 1.928, 22.045], [3.319, 1.938, 23.968], [4.943, 0.98, 24.882], [4.986, 1.053, 21.445], [1.643, 4.8, 16.824], [1.75, 4.844, 18.797], [3.337, 3.843, 19.431], [3.316, 3.813, 16.307], [1.682, 4.778, 22.155], [1.572, 4.723, 24.273], [3.337, 3.802, 24.935], [3.424, 3.788, 21.397], [0.009, 1.917, 27.599], [0.014, 1.797, 29.718], [1.651, 0.936, 30.311], [1.772, 0.91, 26.971], [-1.655, 4.809, 27.607], [-1.747, 4.858, 29.559], [-0.013, 3.841, 30.263], [-0.017, 3.944, 26.875], [3.306, 1.895, 27.693], [3.308, 1.903, 29.664], [4.986, 0.958, 30.272], [4.857, 0.916, 27.024], [1.643, 4.8, 27.609], [1.75, 4.844, 29.583], [3.337, 3.843, 30.217], [3.316, 3.813, 27.093]]}, "superlattice_after_relaxing": {"cell_A": [[6.634, 0.0, 0.0], [-3.317, 5.745, 0.0], [0.0, 0.0, 31.618]], "symbols": ["In", "N", "Al", "N", "In", "N", "Al", "N", "In", "N", "Al", "N", "Al", "N", "Al", "N", "Al", "N", "In", "N", "Al", "N", "Al", "N", "In", "N", "Al", "N", "Al", "N", "Al", "N", "In", "N", "Al", "N", "In", "N", "Al", "N", "Al", "N", "In", "N", "In", "N", "Al", "N", "In", "N", "Ga", "N", "Ga", "N", "In", "N", "Ga", "N", "In", "N", "Ga", "N", "Ga", "N", "Ga", "N", "Ga", "N", "Ga", "N", "In", "N", "Ga", "N", "Ga", "N", "In", "N", "In", "N", "In", "N", "Ga", "N", "Ga", "N", "In", "N", "Ga", "N", "Ga", "N", "Ga", "N", "Ga", "N"], "positions_A": [[0.015, 1.882, 1.295], [0.132, 1.986, 3.483], [1.697, 0.97, 3.947], [1.795, 1.005, 0.544], [0.038, 1.907, 6.462], [0.002, 1.9, 8.596], [1.687, 0.958, 8.993], [1.831, 0.888, 5.831], [-1.713, 4.783, 1.33], [-1.676, 4.781, 3.5], [0.017, 3.847, 3.993], [-0.025, 3.832, 0.64], [-1.634, 4.801, 6.45], [-1.669, 4.8, 8.367], [-0.01, 3.846, 8.945], [0.012, 3.982, 5.879], [3.286, 1.923, 1.214], [3.169, 2.01, 3.17], [4.913, 0.965, 3.915], [4.824, 1.02, 0.591], [3.316, 1.898, 6.516], [3.3, 1.917, 8.392], [4.936, 0.964, 8.987], [4.842, 0.879, 6.038], [1.692, 4.759, 1.285], [1.672, 4.626, 3.433], [3.297, 3.801, 3.987], [3.319, 3.66, 0.484], [1.651, 4.783, 6.51], [1.666, 4.78, 8.415], [3.321, 3.809, 8.931], [3.322, 3.804, 5.909], [0.015, 1.932, 11.548], [0.137, 2.012, 13.737], [1.702, 0.994, 14.21], [1.803, 1.022, 10.863], [-1.678, 4.789, 11.609], [-1.661, 4.792, 13.776], [0.025, 3.857, 14.289], [-0.02, 3.863, 10.779], [3.294, 1.941, 11.526], [3.18, 2.024, 13.466], [4.926, 0.982, 14.195], [4.826, 1.038, 10.89], [1.674, 4.768, 11.553], [1.668, 4.639, 13.705], [3.302, 3.811, 14.25], [3.331, 3.678, 10.81], [0.053, 1.904, 16.789], [0.026, 1.805, 18.911], [1.656, 0.943, 19.49], [1.812, 0.925, 16.091], [-0.013, 1.933, 22.085], [-0.01, 2.032, 24.07], [1.672, 0.957, 24.764], [1.658, 0.942, 21.477], [-1.654, 4.823, 16.756], [-1.759, 4.873, 18.722], [-0.021, 3.855, 19.412], [0.02, 3.956, 16.179], [-1.65, 4.764, 22.099], [-1.579, 4.721, 24.057], [-0.023, 3.84, 24.801], [-0.092, 3.783, 21.528], [3.315, 1.917, 16.874], [3.307, 1.919, 18.849], [4.994, 0.967, 19.439], [4.877, 0.918, 16.316], [3.335, 1.929, 22.002], [3.314, 1.934, 23.928], [4.946, 0.977, 24.813], [4.987, 1.059, 21.406], [1.686, 4.797, 16.833], [1.77, 4.843, 18.799], [3.347, 3.848, 19.414], [3.326, 3.813, 16.167], [1.678, 4.782, 22.094], [1.566, 4.72, 24.22], [3.333, 3.803, 24.87], [3.432, 3.791, 21.376], [-0.009, 1.906, 27.556], [-0.015, 1.779, 29.697], [1.666, 0.939, 30.212], [1.754, 0.904, 26.925], [-1.671, 4.8, 27.547], [-1.773, 4.846, 29.511], [-0.019, 3.843, 30.171], [-0.027, 3.934, 26.836], [3.301, 1.89, 27.606], [3.303, 1.896, 29.564], [4.94, 0.945, 30.226], [4.852, 0.909, 26.958], [1.636, 4.797, 27.54], [1.742, 4.844, 29.519], [3.307, 3.813, 30.143], [3.305, 3.81, 27.031]]}, "run_times": ["r²SCAN+rVV10 relaxation of the 32-atom cell in our DFT code, 2 runs (32 atoms): 26 to 50 s each on 16 vCPUs (Intel Xeon).", "HSE06 levels of the 32-atom cell in our DFT code, 2 runs (32 atoms): 41 to 61 s each on 16 vCPUs (Intel Xeon).", "r²SCAN+rVV10 relaxation of a random cell of 256 atoms in our DFT code, 12 runs (256 atoms): 138 to 321 s each on 32 vCPUs (AMD EPYC, Intel Xeon).", "HSE06 levels of a random cell of 256 atoms in our DFT code, 12 runs (256 atoms): 123 to 474 s each on 32 vCPUs (AMD EPYC, Intel Xeon)."]}